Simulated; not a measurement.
{"formula": "Mg2Rh2Ge", "space_group": "P4/mbm", "property": "plasma frequency and Fermi velocity", "method": {"name": "r²SCAN", "program": "The DFT code and BoltzTraP2 26.3.1", "known_error": "In our tests on 28 metals, its plasma frequencies missed the measured ones by 13% in the median and were mostly too high, most of all in the magnets Fe and FeSn, at 1.7 and 2.6 times the measured."}, "notes": ["BoltzTraP2 interpolated the bands from 2040 irreducible k-points. The sums over the Fermi surface are at 300 K, without spin–orbit coupling. The plasma frequency is Drude's, unscreened. All electrons are taken to have one mean free path λ, which isn't calculated. Correlations that make electrons heavier are left out."], "structure": {"cell": {"a": 6.243, "c": 4.233}, "sites": [["Mg", "4g", 0.1625, 0.6625, 0], ["Rh", "4h", 0.3507, 0.8507, 0.5], ["Ge", "2b", 0, 0, 0.5]], "relaxed_in": "r²SCAN", "starting_structure": "a calculated one from the Open Quantum Materials Database"}, "values": {"plasma_frequency_eV": 4.74, "rms_fermi_velocity_1e5_m_per_s": 5.3, "resistivity_times_mean_free_path_1e-16_ohm_m2": 13.2, "lowest_plasma_frequency_eV": 3.77, "highest_plasma_frequency_eV": 6.24, "resistivity_times_mean_free_path_along_best_axis_1e-16_ohm_m2": 8.23, "resistivity_times_mean_free_path_along_worst_axis_1e-16_ohm_m2": 18.9}, "ground_state": {"method": "r²SCAN", "program": "dft", "energy_above_hull_meV_per_atom": 24, "magnetic_order": "none"}, "notes_on_the_results": {"notes": ["The plasma frequency is 3.77 eV in the ab plane and 6.24 along c, with a root mean square of 4.74. On their own k-mesh, these sums have 0.50 states per eV and atom at the Fermi level.", "The resistivity times λ is 18.9 × 10⁻¹⁶ Ω m² in the ab plane and 8.23 along c, with a harmonic mean of 13.2."]}, "run_times": {"this_property": ["r²SCAN single point with band energies (10 atoms, 300 k-points, bands at 58 k-points): 18 s on 4 vCPUs (AMD EPYC).", "r²SCAN single point with band energies, 9 runs (10 atoms, 300 k-points): from 9 s (bands at 135 k-points) to 20 s (bands at 1,020 k-points) on 16 vCPUs (AMD EPYC), summing to 2.1 min.", "BoltzTraP2, band interpolation and Boltzmann transport, 5 runs (10 atoms, 5 bands): from 5 s (58 irreducible k-points) to 42 s (2,040 irreducible k-points) on 4 vCPUs (AMD EPYC), summing to 71 s.", "Together these used 40 vCPU-minutes."]}}